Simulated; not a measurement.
{"formula": "BaSr(O2)2", "space_group": "C2/m", "property": "band gap", "method": {"name": "HSE06, without phonons or spin–orbit coupling, but for the values that name the coupling", "program": "dft"}, "notes": ["Coordinates of k are in the reciprocal axes of the conventional cell."], "values": {"band_gap_eV": 4.7, "gap_type": "direct", "valence_top_at": "zone-boundary point k = (1, 0, 0)", "conduction_bottom_at": "zone-boundary point k = (1, 0, 0)", "least_direct_gap_eV": 4.7, "band_gap_with_spin_orbit_eV": 4.7}, "structure": {"cell": {"a": 6.691, "b": 5.196, "c": 5.375, "beta": 91.01}, "sites": [["Ba", "2a", 0, 0, 0], ["Sr", "2d", 0, 0.5, 0.5], ["O", "4i", 0.1111, 0, 0.4975], ["O", "4i", 0.3956, 0, 0.0436]], "relaxed_in": "r²SCAN", "starting_structure": "a calculated one from the Open Quantum Materials Database"}, "ground_state": {"method": "r²SCAN", "program": "dft", "energy_above_hull_meV_per_atom": 37, "band_gap_eV": 3.51, "magnetic_order": "none"}, "notes_on_the_results": {"notes": ["Spin–orbit coupling doesn't change the gap in r²SCAN on this structure, and so is taken not to change HSE06's."], "on_the_method": {"known_error": "In our tests on crystals other than halides to which it gave 4 to 6 eV, HSE06 missed 14 measured band gaps by 0.4 eV on average, nearly always too narrow, and 28 edges of absorption by as much, either way."}}, "run_times": {"this_property": ["HSE06 single point with band energies (6 atoms, 75 k-points, bands at 5 k-points): 16 s on 16 vCPUs (AMD EPYC).", "r²SCAN+SOC single point with band energies (6 atoms, 108 k-points, with a search for the band edges): 31 s on 16 vCPUs (AMD EPYC).", "Together these used 13 vCPU-minutes.", "Of these, the runs added for a study of the band edges with spin–orbit coupling used 8.3 vCPU-minutes."]}}